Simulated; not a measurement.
{"formula": "Fr3NpF6", "space_group": "C2/m", "property": "relaxed structure and formation energy", "method": {"name": "r²SCAN", "program": "dft", "known_error": "On compounds of Pa to Cm in our tests, with or without rVV10, it missed over 50 measured formation enthalpies by 0.07 to 0.08 eV per atom and 147 volumes by 2.2% on average."}, "notes": ["DFT took every step of the relaxation. No distortion of lower symmetry was looked for, except any that an order of spins or orbitals brings, so the crystal may be unstable against one.", "The values with spin–orbit coupling rest on a further run, with no atom moved and the spins started along c. All the others leave it out. With Pa to Cm we haven't tested the coupling's effect on the formation energy against measurement, and it can differ much between functionals and between programs.", "The hull is built from a list of measured and predicted phases of these elements, in the same method. Most of those were relaxed by a learned potential and then loosely by DFT, which in a few left the potential's cell as it was.", "A label such as Fr1 counts that element's sites, in the structure's order.", "The formation energy is relative to bcc Fr (a calculated form, as the solid has never been made), α-Np and F₂ molecules.", "Rough estimates, from structures that learned potentials relaxed, put some other structures of this formula higher, and DFT didn't calculate them.", "Nearly all the compounds of Fr from which the hull is built are copies of like elements' compounds, so a missing competing phase is likelier than usual.", "A partly filled 5f shell has several states in r²SCAN, and a calculation can end in one that is up to 0.1 eV per atom above the lowest, with another gap and another ranking of the magnetic orders.", "The moments on neptunium are the spins alone, without the orbital moment, which opposes the spin and is usually as large or larger. The real moments on neptunium, and their order, may be quite different, or they may vanish.", "Francium and neptunium have no stable isotopes, so this crystal is radioactive.", "Its two gaps alone don't show whether spin–orbit coupling has inverted the bands.", "With spin–orbit coupling a gap in r²SCAN is usually too narrow, unless the bands are inverted, so it needn't be nearer the real one than the gap without.", "r²SCAN can choose the wrong magnetic order, or give one to a crystal that really has none."], "caution": "Some of these results are doubtful; see the notes after them.", "structure": {"cell": {"a": 12.357, "b": 7.093, "c": 7.328, "beta": 124.05}, "sites": [["Fr", "2a", 0, 0, 0], ["Fr", "4i", 0.2468, 0, 0.7291], ["Np", "2d", 0, 0.5, 0.5], ["F", "4i", 0.2901, 0, 0.1844], ["F", "8j", 0.0685, 0.2759, 0.356]], "relaxed_in": "r²SCAN", "before_relaxation": {"source": "a guess, made by putting other elements into another crystal's structure, with its cell estimated from like compounds, by learned potentials and a fit to DFT's volumes", "space_group": "C2/m", "cell": {"a": 12.28, "b": 7.133, "c": 7.301, "beta": 123.74}, "sites": [["Fr", "2a", 0, 0, 0], ["Fr", "4i", 0.2461, 0, 0.7285], ["Np", "2d", 0, 0.5, 0.5], ["F", "4i", 0.2884, 0, 0.1727], ["F", "8j", 0.0711, 0.2712, 0.358]]}}, "values": {"formation_energy_eV_per_atom": -3.335, "energy_above_hull_meV_per_atom": 9, "band_gap_eV": 0.51, "gap_is_direct": false, "least_direct_gap_eV": 0.53, "density_g_per_cm3": 6.37, "volume_Å3_per_atom": 26.61, "magnetic_order": "ferromagnetic", "kind_of_order_is_decided_in_this_method": false, "net_moment_μB_per_formula_unit": 4.0, "formation_energy_with_spin_orbit_eV_per_atom": -3.311, "band_gap_with_spin_orbit_eV": 0.21, "dimensions_of_bonding": 3, "is_polar": false, "nearest_neighbours_Å": {"Np–F": 2.31, "Fr–F": 2.98}, "neighbours": {"Fr1": "6 F (4 at 2.98 and 2 at 3.04 Å) [FrF₆ octahedron, angles 82 to 98°]", "Fr2": "7 F (3 at 3.07, 2 at 3.12 and 2 at 3.68 Å) [2 more F at 4.08 Å]", "Np": "6 F at 2.31 Å [NpF₆ octahedron, angles 87 to 93°]", "F1": "1 Np at 2.31 Å and 4 Fr (1 at 3.04, 1 at 3.07 and 2 at 3.68 Å)", "F2": "1 Np at 2.31 Å and 3 Fr (1 at 2.98, 1 at 3.07 and 1 at 3.12 Å)"}, "lowest_mixture_of_other_formulas": [{"formula": "FrF", "space_group": "Fm-3m", "share_of_atoms": 0.6, "formation_energy_eV_per_atom": -2.761, "structure_is_by_analogy": true}, {"formula": "NpF3", "space_group": "P6_3cm", "share_of_atoms": 0.4, "formation_energy_eV_per_atom": -4.219, "structure_is_by_analogy": true}], "energy_above_that_mixture_meV_per_atom": 9}, "notes_on_the_results": {"notes": ["The relaxed crystal is itself among the listed phases, one built by analogy with a form of Cs₃NpF₆.", "The magnetic order is undecided, since the lowest states are too close to rank with confidence. The spins lie 7.1 Å or more apart and hardly couple, so they would be paramagnetic at all but the lowest temperatures.", "The band gap is indirect, from the zone-boundary point k = (1, 0, 0) to Γ. Both edges of the gap belong to the majority spin. The least direct gap within one spin lies at Γ. r²SCAN puts the filled 5f levels of neptunium too high and the empty ones too low, so the real gap may be much wider than r²SCAN's, as it was by 1.5 to 2 eV in our tests of three dioxides. Here k is in the reciprocal axes of the conventional cell."]}, "run_times": {"relaxation_and_ground_state": ["r²SCAN single point, 3 runs (10 atoms, spin-polarised): from 31 s (4×4×4 k-mesh, light settings) to 91 s (48 k-points) on 4 vCPUs (Intel Xeon), summing to 3.2 min.", "r²SCAN single point, 8 runs (spin-polarised): from 19 s (20 atoms, 32 k-points, light settings) to 63 s (10 atoms, 6×6×6 k-mesh) on 16 vCPUs, summing to 4.9 min.", "r²SCAN relaxation (10 atoms, 4×4×4 k-mesh, spin-polarised, 6 steps): 76 s on 16 vCPUs (Intel Xeon).", "r²SCAN single point with band energies, 2 runs (10 atoms, 144 k-points, spin-polarised): 52 s (bands at 32 k-points) and 70 s (bands at 141 k-points) on 16 vCPUs (Intel Xeon).", "r²SCAN single point with band energies (10 atoms, 48 k-points, bands at 12 k-points, spin-polarised): 2.0 min on 4 vCPUs (Intel Xeon).", "r²SCAN+SOC single point with band energies, 2 runs (10 atoms, 48 k-points): 6.8 min (bands at 12 k-points) and 9.5 min (with a search for the band edges over many further k-points) on 16 vCPUs (Intel Xeon).", "Together these used 6.9 vCPU-hours."]}}